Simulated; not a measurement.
{"formula": "PdU2S4", "space_group": "Fdd2", "property": "magnetic ground state among collinear orders", "method": {"name": "r²SCAN", "program": "dft", "known_error": "On compounds of Ce, Yb and the actinides in our tests, it told rightly whether a magnet has a net moment or is an antiferromagnet in 29 of 41, and gave moments to 30 of 43 that have no magnetic order."}, "notes": ["The moments are spins alone, and a site's is that within a sphere whose radius is about 0.4 of its atom's shortest bond.", "A label such as S1 counts that element's sites, in the structure's order.", "The values with spin–orbit coupling rest on a further run, with no atom moved and the spins started along c. All the others leave it out.", "A partly filled 5f shell has several states in r²SCAN, and a calculation can end in one that is up to 0.1 eV per atom above the lowest, with another gap and another ranking of the magnetic orders.", "The moments on uranium are the spins alone, without the orbital moment, which opposes the spin and is usually as large or larger. The real moments on uranium, and their order, may be quite different, or they may vanish.", "r²SCAN puts the filled 5f levels of uranium too high and the empty ones too low, so the real gap may be much wider than r²SCAN's.", "With spin–orbit coupling a gap in r²SCAN is usually too narrow, so it needn't be nearer the real one than the gap without."], "caution": "Some of these results are doubtful; see the notes after them.", "structure": {"cell": {"a": 10.788, "b": 13.202, "c": 8.473}, "sites": [["Pd", "8a", 0, 0, 0], ["U", "16b", 0.0452, 0.2255, 0.8902], ["S", "16b", 0.0295, 0.1258, 0.6029], ["S", "16b", 0.0828, 0.1388, 0.1846]], "relaxed_in": "r²SCAN", "starting_structure": "a measured one from the Crystallography Open Database"}, "values": {"magnetic_order": "ferromagnetic", "kind_of_order_is_decided_in_this_method": true, "net_moment_μB_per_formula_unit": 4.0, "magnetisation_T": 0.31, "site_moments_μB": {"Pd": -0.08, "U": 1.94, "S1": -0.05, "S2": -0.06}, "with_spin_orbit": {"sizes_of_spin_moments_μB": {"U": 1.82}, "net_spin_moment_μB_per_formula_unit": 3.79}, "without_it_on_the_same_k_points": {"sizes_of_spin_moments_μB": {"U": 1.94}, "net_spin_moment_μB_per_formula_unit": 4.0}}, "ground_state": {"method": "r²SCAN", "program": "dft", "energy_above_hull_meV_per_atom": 0}, "notes_on_the_results": {"notes": ["By their coarse meshes of k-points, the list's energies can be several meV off.", "The pairs that S bridges at over 140° are U–S–U at 5.23 Å (141°) and 5.37 Å (146°).", "This is the lowest state found from 11 collinear starts. The list's distances and energies, per U, are from rougher runs with fewer k-points, on the structure relaxed from parallel spins. With the two compared states relaxed and with the full k-points, the best other state lies 3.3 meV per U higher. The list leaves out further states, from +9.4 up."]}}